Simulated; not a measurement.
{"formula": "La2MgNi4Si3", "space_group": "P-4m2", "property": "optical response and colour of a metal", "method": {"name": "r²SCAN", "program": "dft", "known_error": "In our tests on 21 metals, its reflectance near 633 nm missed the measured one by 4 percentage points in the median, but by 19 to 28 in copper, TiN and AuAl₂, and in an earlier test by 38 in VN."}, "notes": ["The spectrum is that of independent particles, without local fields or spin–orbit coupling. The free electrons' damping isn't calculated, but taken as 0.1 eV. The transitions between bands are smeared by 0.1 eV, and their lifetimes, which would smooth peaks and dips, are left out.", "A reflectance is a flat surface's at normal incidence, and the colour is that of its mirror reflection in daylight. They and ε are means over polarisations. The film is free-standing and has that mean ε, and the sunlight is AM1.5G. The sphere is far smaller than the wavelength, and a value for a range is a mean over photon energy.", "r²SCAN misplaces the f levels of La, so the transitions from or to them are unreliable.", "The lowest plasmon is taken as the first energy at which ε₁ rises through zero with an ε₂ under 2, or under 5 if that zero is sharp. The strongest peak of energy loss can lie far higher. Over 8 eV ε₁ often grazes zero, so the plasmon can be many eV wide, and another zero could have counted. Its energy hasn't been tested against measurement."], "values": {"unscreened_plasma_energy_of_free_electrons_eV": 3.75, "least_unscreened_plasma_energy_over_polarisations_eV": 2.59, "polarisation_of_plasmon_and_onset": "across c", "lowest_plasmon_eV": 14.66, "interband_onset_eV": null, "reflectance_percent": {"450 nm": 45, "550 nm": 49, "633 nm": 50, "650 nm": 50}, "permittivity_at_633_nm": {"ε1": -0.07, "ε2": 14}, "interband_ε2": {"0.5 eV": 93, "0.75 eV": 41, "1 eV": 24, "1.25 eV": 18, "1.5 eV": 16, "2 eV": 14, "3 eV": 10, "5 eV": 9.2}, "plasmonic_quality_−ε1/ε2_at_633_nm": 0.0, "colour_CIELAB": {"L*": 75, "a*": -2, "b*": 4, "C*": 4}, "sunlight_absorbed_by_an_opaque_piece_percent": 43, "daylight_through_a_10_nm_film_percent": 30, "width_of_hyperbolic_range_eV": 0.0, "absorption_of_a_small_sphere_in_water_um2_per_um3": {"400 to 700 nm": 20, "700 to 1350 nm": 7.2}, "mean_interband_ε2_from_800_to_2500_nm": 33}, "structure": {"cell": {"a": 4.13, "c": 9.779}, "sites": [["La", "2g", 0, 0.5, 0.2581], ["Mg", "1a", 0, 0, 0], ["Ni", "1c", 0.5, 0.5, 0.5], ["Ni", "1d", 0, 0, 0.5], ["Ni", "2g", 0, 0.5, 0.8598], ["Si", "1b", 0.5, 0.5, 0], ["Si", "2g", 0, 0.5, 0.6178]], "relaxed_in": "r²SCAN", "starting_structure": "a calculated one from the Alexandria database"}, "ground_state": {"method": "r²SCAN", "program": "dft", "energy_above_hull_meV_per_atom": 29, "magnetic_order": "none"}, "notes_on_the_results": {"notes": ["The free electrons' plasma energy is 3.75 eV (4.2 across c and 2.6 along c). The plasmon is given for light polarised across c, where the crystal conducts best. That polarisation's ε₁ first rises through zero at 1.45 eV, but with an ε₂ of 16 that is too damped to count as a plasmon. The lowest zero that is sharp, or has little loss, is the plasmon at 14.66 eV.", "Up to 8 eV, the mean ε₂ of the transitions between bands has a local peak of 7.0 at 7.0 eV. For light polarised across c, the ε₂ of the transitions between bands is already over 1 at 0.3 eV, the lowest energy that is looked at, so no onset is given. A clear window, in which it stays under 1 just above the plasmon, is looked for only where the plasmon lies under 5 eV.", "At 633 nm, by axis, ε is 2.0 + 16i across c and −4.3 + 12i along c. Depending on the polarisation, it reflects 48% across c and 54% along c, a contrast of 6 points.", "The absorption of a small sphere of it in water has no strong, clear peak between 0.5 and 5 eV, but rises to 54 μm² per μm³ by 5 eV. The sphere's plasmon needs ε₁ near −3.5 and a small ε₂.", "From 1.77 eV to 2.22 eV, ε₁ is negative for one polarisation and positive for another, and that is the widest of several such stretches. But to count as hyperbolic it has to be larger in size than ε₂ in both, and no such range is 0.05 eV wide. Within that stretch it comes nearest at 1.96 eV, where ε is 2.1 + 16i across c and −4.3 + 12i along c."]}, "run_times": {"this_property": ["r²SCAN single point with independent-particle optics (10 atoms, 384 k-points, 192-point k-mesh for the optics, 155 bands, k·p interpolation between the k-points): 2.0 min on 4 vCPUs (AMD EPYC)."]}}